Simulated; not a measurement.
{"formula": "LaScO3", "space_group": "P6_3/mmc", "property": "lattice thermal conductivity", "of": {"temperature_K": 300}, "method": {"name": "harmonic phonons by finite displacements in r²SCAN", "program": "Our DFT code for the forces and phonopy 4.13 for the interpolation, with our own scripts for the force constants and sums", "known_error": "In our tests of r²SCAN, 11 of 136 crystals with a measured structure had an imaginary mode, and in 7 crystals whose lowest mode was at 20i to 73i cm⁻¹, VASP's lay within 9 cm⁻¹ of it."}, "notes": ["The remaining notes are on the crystal's structure and ground state.", "The gap in r²SCAN is typically 20 to 30% too narrow, by our tests."], "caution": "Some of these results are doubtful; see the notes after them.", "values": {"conductivity_W_per_m_K": null}, "structure": {"cell": {"a": 3.759, "c": 12.324}, "sites": [["La", "2a", 0, 0, 0], ["Sc", "2c", "1/3", "2/3", 0.25], ["O", "2b", 0, 0, 0.25], ["O", "4f", "1/3", "2/3", 0.0859]], "relaxed_in": "r²SCAN", "starting_structure": "a calculated one from the Alexandria database"}, "ground_state": {"method": "r²SCAN", "program": "our DFT code", "energy_above_hull_meV_per_atom": 105, "magnetic_order": "none"}, "notes_on_the_results": {"notes": ["No conductivity was calculated, since the Boltzmann equation needs every phonon to be real.", "There are imaginary modes at 3 of the 8 wavevectors that were calculated. The lowest calculated mode is 72i cm⁻¹ at K. It has 77% of its kinetic energy on La and 23% on O, and moves the atoms mostly along c. O moves furthest. So the crystal would distort at 0 K, unless zero-point motion prevents it. Heat can make such a structure stable, which harmonic phonons can't show.", "The remaining notes are on the crystal's structure and ground state.", "The crystal lies 105 meV per atom above another structure of this formula, a measured one (COD 1532823) in space group Pnma."]}, "run_times": {"this_property": ["Our DFT code, r²SCAN single point, 23 runs: from 9 s (10 atoms, 72 k-points) to 30 s (20 atoms, 36 k-points) on 4 vCPUs (AMD EPYC), summing to 7.8 min.", "Our DFT code, r²SCAN single point, 15 runs: from 12 s (30 atoms, 24 k-points) to 32 s (60 atoms, 12 k-points) on 16 vCPUs (AMD EPYC), summing to 5.5 min.", "Our DFT code, r²SCAN DFPT permittivity and Born charges with their ground state (10 atoms, 72 k-points, further k-points of its own for the field's response): 14 s on 4 vCPUs (AMD EPYC).", "phonopy, phonon spectrum and thermal properties from given force constants (10 atoms): 3 s on 4 vCPUs (AMD EPYC).", "phonopy, phonon density of states from given force constants (10 atoms): 3 s on 4 vCPUs (AMD EPYC).", "Together these used 2.0 vCPU-hours."]}}